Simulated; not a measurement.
{"formula": "ZrNi2Cu", "space_group": "Pmmn", "property": "relaxed structure and formation energy", "method": {"name": "r²SCAN", "program": "dft", "known_error": "On alloys and other crystals with few anions or none in our tests, it missed measured formation enthalpies by 0.05 eV per atom and volumes by 1.5% on average. Its competing phases and elements may have used any of our builds. Put on one zero, their energies agreed within 0.13 meV per atom in nine of ten, but about one magnetic run in fifty ended in another state."}, "notes": ["A learned potential took the relaxation's first steps, and DFT finished it. No distortion of lower symmetry was looked for, except any that an order of spins or orbitals brings, so the crystal may be unstable against one.", "The hull is built from a list of measured and predicted phases of these elements, in the same method. Most of those were relaxed by a learned potential and then loosely by DFT, which in a few left the potential's cell as it was.", "In our tests the cohesive energies of 22 transition metals missed by 0.4 eV per atom on average, and a compound carries its elements' errors in proportion.", "The states at the Fermi level are averaged over about 0.1 eV.", "The formation energy is relative to ω-Zr (lower in r²SCAN than its usual form), ferromagnetic fcc Ni and fcc Cu.", "Our list of phases has no other structure of this formula, so none was compared."], "structure": {"origin_choice": 2, "cell": {"a": 4.302, "b": 5.336, "c": 4.634}, "sites": [["Zr", "2a", 0.25, 0.25, 0.1601], ["Ni", "4e", 0.25, 0.0056, 0.664], ["Cu", "2b", 0.25, 0.75, 0.2161]], "relaxed_in": "r²SCAN", "before_relaxation": {"source": "a guess, made by putting other elements into a known structure and scaling its cell", "space_group": "Pmmn", "origin_choice": 2, "cell": {"a": 4.392, "b": 5.379, "c": 4.594}, "sites": [["Zr", "2a", 0.25, 0.25, 0.1672], ["Ni", "4e", 0.25, 0.0007, 0.6715], ["Cu", "2b", 0.25, 0.75, 0.188]]}}, "values": {"formation_energy_eV_per_atom": -0.316, "energy_above_hull_meV_per_atom": 43, "cohesive_energy_eV_per_atom": 5.04, "band_gap_eV": 0.0, "states_at_fermi_level_per_eV_per_atom": 0.48, "unenhanced_sommerfeld_coefficient_mJ_per_K2_per_mol_of_atoms": 1.13, "density_g_per_cm3": 8.5, "volume_Å3_per_atom": 13.3, "magnetic_order": "none", "dimensions_of_bonding": 3, "is_polar": false, "nearest_neighbours_Å": {"Ni–Cu": 2.48, "Zr–Ni": 2.64}, "neighbours": {"Zr": "8 Ni (2 at 2.64 and 6 at 2.67 Å) and 4 Cu (2 at 2.68 and 2 at 2.77 Å) [anticuboctahedron]", "Ni": "4 Cu (1 at 2.48, 2 at 2.58 and 1 at 2.90 Å), 4 Ni (1 at 2.61, 2 at 2.63 and 1 at 2.73 Å) and 4 Zr (1 at 2.64 and 3 at 2.67 Å) [anticuboctahedron]", "Cu": "8 Ni (2 at 2.48, 4 at 2.58 and 2 at 2.90 Å) and 4 Zr (2 at 2.68 and 2 at 2.77 Å) [anticuboctahedron]"}, "shortest_distances_of_other_pairs_Å": {"Zr–Zr": 3.73, "Cu–Cu": 3.97}, "lowest_mixture_of_other_formulas": [{"formula": "ZrNi3", "space_group": "P6_3/mmc", "share_of_atoms": 0.617, "formation_energy_eV_per_atom": -0.441, "structure_is_from": "the Materials Project"}, {"formula": "Zr14Cu51", "space_group": "P-6", "share_of_atoms": 0.271, "formation_energy_eV_per_atom": -0.176, "structure_is_from": "the Materials Project"}, {"formula": "ZrNiCu", "space_group": "Cmcm", "share_of_atoms": 0.113, "formation_energy_eV_per_atom": -0.348, "structure_is_by_analogy": true}], "energy_above_that_mixture_meV_per_atom": 43}, "notes_on_the_results": {"notes": ["The relaxed crystal is itself among the listed phases, one built by analogy.", "No lower state came from starting with parallel spins."]}, "run_times": {"relaxation_and_ground_state": ["The learned potential PET-OMat, first guess at the structure, which DFT may not use (8 atoms): 7 s on 4 vCPUs (AMD EPYC).", "r²SCAN single point, 5 runs (8 atoms): from 11 s (96 k-points, spin-polarised) to 25 s (864 k-points) on 4 vCPUs (AMD EPYC), summing to 83 s.", "r²SCAN relaxation, 2 runs (8 atoms): 10 s (360 k-points, 5 steps) and 12 s (864 k-points, 4 steps) on 16 vCPUs (AMD EPYC).", "r²SCAN single point with band energies (8 atoms, 420 k-points, bands at 342 k-points): 10 s on 16 vCPUs (AMD EPYC).", "Together these used 15 vCPU-minutes."]}}